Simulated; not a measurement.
{"formula": "Mg2Al2Se5", "space_group": "P-3m1", "property": "effective masses", "method": {"name": "r²SCAN+rVV10 without spin–orbit coupling or phonons, as the bare bands' conductivity masses, averaged over each edge's carriers at 300 K", "program": "The DFT code and BoltzTraP2 26.3.1", "known_error": "In our tests against HSE06 with spin–orbit coupling, r²SCAN's mean masses were 8% off for the electrons of 12 semiconductors and 13% off for the holes of nine, which were mostly too light."}, "notes": ["A carrier's mass is the harmonic mean over directions.", "The distance to the next band is the least at one k-point, among the states within 0.1 eV of the edge.", "Spin–orbit coupling splits a degenerate valence top, and can make the holes' density-of-states mass lighter.", "Values are capped at 50 mₑ. A heavier mass is only rough, and the interpolation's noise can make it far too light.", "The remaining notes are on the crystal's structure and ground state.", "The gap in r²SCAN+rVV10 is typically 20 to 30% too narrow, by our tests."], "values": {"electron_mass_mₑ": 0.22, "electron_masses_by_direction_mₑ": {"in the ab plane": 0.18, "along c": 0.4}, "electron_density_of_states_mass_mₑ": 0.23, "effective_density_of_conduction_states_at_300_K_per_cm3": 2.7e+18, "conduction_bottom_at": "Γ", "distance_to_the_next_conduction_band_eV": 0.3, "hole_mass_mₑ": 1.8, "hole_masses_by_direction_mₑ": {"in the ab plane": 1.2, "along c": "over 50"}, "hole_density_of_states_mass_mₑ": 4.2, "effective_density_of_valence_states_at_300_K_per_cm3": 2.2e+20, "valence_top_at": "Γ", "distance_to_the_next_valence_band_eV": 0.0}, "structure": {"cell": {"a": 3.873, "c": 16.034}, "sites": [["Mg", "2d", "1/3", "2/3", 0.099], ["Al", "2d", "1/3", "2/3", 0.67], ["Se", "1a", 0, 0, 0], ["Se", "2d", "1/3", "2/3", 0.3956], ["Se", "2d", "1/3", "2/3", 0.8126]], "relaxed_in": "r²SCAN+rVV10", "starting_structure": "a calculated one from the Materials Project"}, "ground_state": {"method": "r²SCAN+rVV10", "program": "dft", "energy_above_hull_meV_per_atom": 17, "magnetic_order": "none"}, "notes_on_the_results": {"notes": ["Holes, whose edge lies at Γ: 1.21 mₑ in the ab plane and 820 along c, with a harmonic mean of 1.81. Their density-of-states mass, with all bands and valleys, is 4.24 mₑ. Two bands meet at the edge."]}, "run_times": {"this_property": ["r²SCAN+rVV10 single point with band energies, 3 runs (9 atoms, 72 k-points): from 6 s (bands at 1 k-point) to 9 s (bands at 38 k-points) on 4 vCPUs (AMD EPYC), summing to 23 s.", "r²SCAN+rVV10 single point with band energies, 4 runs (9 atoms, 72 k-points): from 7 s (bands at 158 k-points) to 17 s (bands at 244 k-points) on 16 vCPUs, summing to 42 s.", "BoltzTraP2, band interpolation and Boltzmann transport (9 atoms, 6 bands, 437 irreducible k-points): 31 s on 4 vCPUs (AMD EPYC).", "Together these used 15 vCPU-minutes."]}}